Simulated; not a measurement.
{"formula": "C15H10O6Zn", "space_group": "P2/c", "property": "relaxed structure and formation energy", "method": {"name": "r²SCAN+rVV10", "program": "dft", "known_error": "On molecular and organic crystals with hydrogen in our tests, none with a Hubbard U, it put 14 formation energies 0.1 eV per atom below their measured enthalpies, and made volumes 5% too small, on average. Its competing phases and elements may have used any of our builds. Put on one zero, their energies agreed within 0.13 meV per atom in nine of ten, but about one magnetic run in fifty ended in another state."}, "notes": ["The hull is built from a list of measured and predicted phases of these elements, in the same method. Most of those were relaxed by a learned potential and then loosely by DFT, which in a few left the potential's cell as it was.", "The formation energy leaves out zero-point energy, which matters with so much hydrogen.", "An organic compound can lie far above the hull and still keep, since its bonds change only over high barriers.", "The groups are judged by their atoms' distances, and leave out bonds to metals.", "A label such as H1 counts that element's sites, in the structure's order.", "The formation energy is relative to hcp Zn, H₂ molecules, graphite and O₂ molecules.", "Our list of phases has no other structure of this formula, so none was compared.", "The gap in r²SCAN+rVV10 is typically 20 to 30% too narrow, by our tests."], "values": {"formation_energy_eV_per_atom": -0.423, "energy_above_hull_meV_per_atom": 181, "cohesive_energy_eV_per_atom": 5.35, "band_gap_eV": 2.72, "gap_is_direct": true, "least_direct_gap_eV": 2.72, "density_g_per_cm3": 1.9, "volume_Å3_per_atom": 9.6, "magnetic_order": "none", "covalent_groups_of_non_metals_per_formula_unit": {"H2O": 1, "C15H8O5": 1}, "dimensions_of_bonding": 2, "is_polar": false, "nearest_neighbours_Å": {"H–O": 0.99, "H–C": 1.08, "C–O": 1.23, "C–C": 1.38, "Zn–O": 1.96}, "neighbours": {"Zn": "5 O (2 at 1.96, 1 at 1.97 and 2 at 2.15 Å)", "H1": "1 O at 0.99 Å, facing 1 O at 1.64 Å (O–H···O 161°)", "H2, H3, H4 and H5": "1 C at 1.08 Å", "C1": "1 O at 1.23 Å and 2 C at 1.49 Å", "C2": "2 O at 1.26 and 1.27 Å (123° apart) and 1 C at 1.49 Å", "C3 and C8": "3 C at 1.40 to 1.49 Å", "C4, C5, C6 and C7": "1 H at 1.08 Å and 2 C at 1.38 to 1.40 Å (C–C–C 120 to 121°)", "O1": "2 H at 0.99 Å (104° apart) and 1 Zn at 1.97 Å", "O2": "1 C at 1.23 Å", "O3 and O4": "1 C at 1.26 to 1.27 Å and 1 Zn at 1.96 to 2.15 Å (C–O–Zn 117 to 123°)"}, "lowest_mixture_of_other_formulas": [{"formula": "H2O", "space_group": "R-3", "share_of_atoms": 0.469, "formation_energy_eV_per_atom": -1.067, "structure_is_from": "the Materials Project"}, {"formula": "C", "share_of_atoms": 0.469}, {"formula": "ZnO", "space_group": "P6_3mc", "share_of_atoms": 0.062, "formation_energy_eV_per_atom": -1.665, "structure_is_from": "the Materials Project"}], "energy_above_that_mixture_meV_per_atom": 181}, "structure": {"cell": {"a": 14.415, "b": 6.365, "c": 6.894, "beta": 103.81}, "sites": [["Zn", "2e", 0, 0.1878, 0.25], ["H", "4g", 0.0287, 0.4073, 0.8606], ["H", "4g", 0.172, 0.4689, 0.1417], ["H", "4g", 0.3019, 0.0885, 0.4778], ["H", "4g", 0.3323, 0.3682, 0.7559], ["H", "4g", 0.461, 0.0704, 0.0961], ["C", "2f", 0.5, 0.4757, 0.25], ["C", "4g", 0.1309, 0.0863, 0.9778], ["C", "4g", 0.2272, 0.1804, 0.052], ["C", "4g", 0.2356, 0.3834, 0.1315], ["C", "4g", 0.309, 0.0683, 0.0406], ["C", "4g", 0.3248, 0.4735, 0.1969], ["C", "4g", 0.3985, 0.1581, 0.1088], ["C", "4g", 0.4073, 0.3617, 0.1875], ["O", "2e", 0, 0.497, 0.25], ["O", "2f", 0.5, 0.6685, 0.25], ["O", "4g", 0.0574, 0.1907, 0.9892], ["O", "4g", 0.1259, 0.0952, 0.4014]], "relaxed_in": "r²SCAN+rVV10", "before_relaxation": {"source": "a measured one from the Crystallography Open Database", "space_group": "P2/c", "cell": {"a": 14.539, "b": 6.341, "c": 7.235, "beta": 104.19}, "sites": [["Zn", "2e", 0, 0.1836, 0.25], ["H", "4g", 0.025, 0.409, 0.842], ["H", "4g", 0.178, 0.456, 0.142], ["H", "4g", 0.301, 0.0686, 0.4853], ["H", "4g", 0.333, 0.395, 0.784], ["H", "4g", 0.4514, 0.0757, 0.1053], ["C", "2f", 0.5, 0.4694, 0.25], ["C", "4g", 0.1298, 0.0926, 0.9791], ["C", "4g", 0.2269, 0.1805, 0.0558], ["C", "4g", 0.2369, 0.3807, 0.1388], ["C", "4g", 0.3074, 0.0674, 0.042], ["C", "4g", 0.3267, 0.4689, 0.2026], ["C", "4g", 0.3968, 0.1549, 0.1117], ["C", "4g", 0.4078, 0.3561, 0.1906], ["O", "2e", 0, 0.4956, 0.25], ["O", "2f", 0.5, 0.662, 0.25], ["O", "4g", 0.0579, 0.1959, 0.9967], ["O", "4g", 0.1233, 0.0816, 0.3929]]}}, "measured": ["Measured at 173 K: a = 14.539 Å, b = 6.341 Å, c = 7.235 Å and β = 104.19° (Inorganica Chimica Acta, 2014; COD 1543585). The relaxed volume is 5.0% smaller. In the measured cell, the relaxed fractional coordinates put every atom but H within 0.11 Å of its measured place, and every H within 0.27 Å. A measured place of H is often rough, above all where it was found with X-rays, which hardly see H and put it too near the atom that it is bonded to."], "notes_on_the_results": {"notes": ["DFT reaches this structure both by itself and after a learned potential has taken the relaxation's first steps. No distortion of lower symmetry was looked for, except any that an order of spins or orbitals brings, so the crystal may be unstable against one.", "Its volume ends 5% smaller than in the measured structure from which it began. The calculation leaves out thermal and zero-point expansion.", "The strongest bonds, judged by their lengths, form layers, and the shortest contact between those is H–O at 1.64 Å. Between atoms other than H it is O–O at 2.59 Å.", "No moments survive from a start with parallel spins.", "The band gap is direct, at Γ. The valence bands are as high at the zone-boundary point k = (0.5, 0, 0), to within 0.01 eV. Here k is in the reciprocal axes of the conventional cell."]}, "run_times": {"relaxation_and_ground_state": ["The learned potential PET-MAD, first guess at the structure, which DFT may not use (64 atoms): 34 s on 4 vCPUs (Intel Xeon).", "r²SCAN+rVV10 single point, 2 runs (64 atoms, 18 k-points, spin-polarised): 15 s each on 16 vCPUs (AMD EPYC).", "r²SCAN+rVV10 relaxation, 5 runs (64 atoms): from 12 s (18 k-points, 2 steps) to 31 s (18 k-points, 11 steps) on 16 vCPUs (AMD EPYC), summing to 97 s.", "r²SCAN+rVV10 single point with band energies, 2 runs (64 atoms, 18 k-points): 15 s (bands at 11 k-points) and 29 s (bands at 69 k-points) on 16 vCPUs (AMD EPYC).", "Together these used 48 vCPU-minutes."]}}